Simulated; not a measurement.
{"formula": "KEuPO4", "space_group": "Pnma", "property": "magnetic ground state among collinear orders", "method": {"name": "r²SCAN", "program": "dft", "known_error": "On compounds whose moments are Eu's in our tests, it told rightly whether a magnet has a net moment or is an antiferromagnet in 40 of 65, gave a net moment to 25 of the 51 antiferromagnets, and gave moments to all 6 that have no magnetic order. Its competing phases and elements may have used one too. Put on one zero, their energies agreed within 0.13 meV per atom in nine of ten, but about one magnetic run in fifty ended in another state."}, "notes": ["The moments are spins alone, and a site's is that within a sphere whose radius is about 0.4 of its atom's shortest bond.", "r²SCAN can make the volume of a compound of divalent Eu 5% too small.", "r²SCAN puts europium's filled 4f states too high, so the real gap may be much wider than r²SCAN's."], "caution": "Some of these results are doubtful; see the notes after them.", "structure": {"cell": {"a": 7.335, "b": 5.539, "c": 9.638}, "sites": [["K", "4c", 0.1564, 0.25, 0.0845], ["Eu", "4c", -0.0024, 0.25, 0.6954], ["P", "4c", 0.2274, 0.25, 0.4167], ["O", "4c", 0.0175, 0.25, 0.4236], ["O", "4c", 0.306, 0.25, 0.5661], ["O", "8d", 0.2078, 0.5212, 0.8393]], "relaxed_in": "r²SCAN", "starting_structure": "a calculated one from the Materials Project"}, "values": {"magnetic_order": "ferromagnetic", "kind_of_order_is_decided_in_this_method": false, "net_moment_μB_per_formula_unit": 7.0, "magnetisation_T": 0.83, "site_moments_μB": {"Eu": 6.8}, "list_of_orders": [{"order": "parallel spins", "energy_meV_per_magnetic_atom": 0}, {"order": "spins opposed in none of the Eu–Eu pairs at 3.82 Å, all at 4.68 Å and none at 5.54 Å", "energy_meV_per_magnetic_atom": 0.4}, {"order": "spins opposed in none of the Eu–Eu pairs at 3.82 Å, half at 4.68 Å and all at 5.54 Å", "energy_meV_per_magnetic_atom": 0.4}, {"order": "spins opposed in half of the Eu–Eu pairs at 3.82 Å, none at 4.68 Å and none at 5.54 Å", "energy_meV_per_magnetic_atom": 0.6}, {"order": "spins opposed in all of the Eu–Eu pairs at 3.82 Å, none at 4.68 Å and none at 5.54 Å", "energy_meV_per_magnetic_atom": 1.1}]}, "ground_state": {"method": "r²SCAN", "program": "dft", "energy_above_hull_meV_per_atom": 0}, "notes_on_the_results": {"notes": ["By their coarse meshes of k-points, the list's energies can be several meV off.", "Going by its formulas, the lowest mixture of competing phases holds more trivalent Eu than the crystal does. r²SCAN binds that ion too weakly, and so puts the crystal too low against that mixture.", "The magnetic order is undecided, since the lowest states are too close to rank with confidence. One of them has opposed spins and no net moment, and the values are for another.", "This is the lowest state found from 11 collinear starts. The list's distances and energies, per Eu, are from rougher runs with fewer k-points, on the structure relaxed from parallel spins. With the full k-points, and relaxed only where that promised a gain, the best other state lies 0.4 meV per Eu higher. The gap depends on the order: in r²SCAN and on the same k-points, another state, with opposed spins and no net moment, has a gap that is 0.17 eV wider. The list leaves out further states, from +0.7 up."]}}